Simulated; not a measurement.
{"formula": "ZrFe2", "space_group": "Fd-3m", "property": "the thermal expansion, the Grüneisen parameter, and the volume and bulk modulus when warm", "method": {"name": "quasi-harmonic phonons, starting from the crystal as relaxed in r²SCAN", "program": "The DFT code; the learned potential PET-OMat", "settings": {"functional": "PBEsol", "axes": false}, "run_in": "PBEsol", "by_quantity": ["bulk modulus: PBEsol, Reuss's bound at 300 K, on the crystal relaxed again in that", "Grüneisen parameter, linear thermal expansion: PBEsol, quasi-harmonic to first order, at 300 K, on the crystal relaxed again in that", "heat capacity: PBEsol, quasi-harmonic to first order, at constant pressure, with the electrons' part, if any, at 300 K, on the crystal relaxed again in that", "mean linear thermal expansion: PBEsol, quasi-harmonic to first order, on the crystal relaxed again in that"], "in_general": "Phonons at a few wavevectors are calculated with the crystal pulled and pushed, after relaxing it in the chosen functional. Grüneisen's relation gives the expansion, at the volume of 0 K. Further anharmonicity and magnetic disorder are left out. For 50 simple crystals at 300 K, PBEsol and r²SCAN were typically 5–10% off measurement, and one time in ten a quarter off (Adachi, 2009; Corruccini and Gniewek, 1961; others). The DFT code gives the forces and stresses. Our own scripts take the compliance and the phonons by finite differences, and sum over the modes. Learned potentials, on structures that they relaxed, usually guide the choice of wavevectors and swelling.", "caveats": ["Learned potentials only chose its wavevectors and screened its stability.", "This first-order formula was chosen here over the full quasi-harmonic one because it matched measured expansions better, and this crystal may have been among those compared."]}, "structure": {"origin_choice": 2, "cell": {"a": 7.101}, "sites": [["Zr", "8a", 0.125, 0.125, 0.125], ["Fe", "16d", 0.5, 0.5, 0.5]], "relaxed_in": "r²SCAN", "starting_structure": "a measured one from the Crystallography Open Database"}, "values": {"mean_linear_thermal_expansion_at_300_K_by_PBEsol_in_10⁻⁶/K": 4.5, "mean_linear_thermal_expansion_from_300_to_1000_K_by_PBEsol_in_10⁻⁶/K": 4.1, "mean_Grüneisen_parameter_at_300_K_by_PBEsol": 0.77, "thermal_pressure_coefficient_at_300_K_by_PBEsol_in_MPa/K": 2.22, "Reuss_bulk_modulus_at_300_K_by_PBEsol_in_GPa": "162.5 (and 164.8 at 0 K without vibrations)", "heat_capacity_at_constant_pressure_at_300_K_by_PBEsol_in_J/(K·mol_of_atoms)": 23.9, "volume_at_300_K_with_vibrations_by_PBEsol_in_Å³_per_atom": "13.9 (and 13.83 without them)", "mean_linear_thermal_expansion_at_300_K_in_the_full_quasi-harmonic_approximation_by_PBEsol_in_10⁻⁶/K": 4.6, "share_of_the_positive_part_of_the_expansion_at_300_K_that_modes_with_a_negative_Grüneisen_parameter_cancel_by_PBEsol_in_%": 0}, "notes_on_the_results": {"notes": ["Thermal expansion, quasi-harmonic to first order, in the DFT code with PBEsol, after relaxing the crystal again in that method, to 13.83 Å³ per atom. Its largest moment there is 1.73 μB, where r²SCAN gave 2.51. The phonons are frozen waves at 5 special wavevectors, in supercells of up to 24 atoms, with the crystal pulled and pushed by up to 0.8%. As a check, a set that samples the zone more coarsely (3 special wavevectors, in supercells of up to 24 atoms) gives a mean coefficient of 4.5 × 10⁻⁶/K and a mean Grüneisen parameter of 0.76. Both sets were chosen by the learned potential PET-OMat, which gives 9.9 × 10⁻⁶/K for the mean coefficient, on a structure that the potential relaxed and DFT didn't.", "At 300 K the mean linear coefficient is 4.5 × 10⁻⁶/K. The mean coefficient is 2.7 at 100 K, 4.2 at 200 K, 4.5 at 400 K, 4.4 at 500 K, 4.0 at 700 K, 3.4 at 1000 K and 2.8 at 1300 K, and averages 4.1 from 300 to 1000 K. The modes and the stiffness are kept as at 0 K, so a real crystal's coefficient usually rises further when hot.", "At 300 K the coefficient is the mean Grüneisen parameter, 0.77, times the heat capacity, 2.87 J/(K cm³), over three times the bulk modulus, 163.7 GPa by Reuss's bound, all at the volume that zero-point motion gives at 0 K. The first two multiply to the thermal pressure coefficient, by which the pressure rises at fixed volume: 2.22 MPa/K. The full quasi-harmonic approximation, which lets the crystal soften as it swells and here, as a simplification, takes each frequency as a straight line in the strain, gives 4.6 × 10⁻⁶/K, which is no surer.", "The lowest third of the modes, at 129 cm⁻¹ on average and with 58% of their kinetic energy on Zr, have a Grüneisen parameter of 0.71, and add 1.4 × 10⁻⁶/K to the mean coefficient. For the middle third (193 cm⁻¹, 73% on Fe) those are 0.73 and 1.4, and for the highest (253 cm⁻¹, 85% on Fe) 1.33 and 2.4. In the coarser set of wavevectors the parameters differ from these by up to 0.02, and the frequencies by up to 1%. The electrons add −0.6 × 10⁻⁶/K to the mean coefficient. No mode at these wavevectors has a negative Grüneisen parameter.", "Zero-point motion changes the static crystal's volume by +0.25%, and warming to 300 K by a further +0.27%, which makes 13.90 Å³ per atom. That takes the bulk modulus from the static crystal's 164.8 GPa to 162.5. The heat capacity at 300 K is 23.8 J/(K·mol of atoms) at constant volume, and 23.9 at constant pressure. Of each, 0.7 is the electrons'.", "The calculated modes' frequencies follow, in cm⁻¹ at the volume of 0 K, with each one's Grüneisen parameter under an even pressure in brackets. At q = (1/4, 1/4, 1/4), which stands for 12.5% of the zone: 2 × 58 (0.45), 112 (1.33), 2 × 152 (1.01), 156 (0.75), 183 (0.27), 2 × 190 (0.44), 2 × 198 (0.79), 200 (1.09), 2 × 236 (1.07), 260 (1.29), 2 × 264 (1.42), 323 (1.49). At q = (1/2, 0, 0), which stands for 12.5% of the zone: 2 × 75 (0.63), 117 (1.33), 2 × 146 (0.71), 175 (1.17), 183 (0.62), 2 × 186 (0.40), 187 (0.24), 2 × 200 (0.78), 231 (0.82), 240 (1.21), 2 × 255 (1.41), 270 (1.29), 316 (1.42). At q = (3/4, 1/4, 1/4), which stands for 37.5% of the zone: 101 (0.91), 101 (0.80), 136 (0.59), 138 (0.53), 152 (0.56), 174 (0.78), 177 (0.42), 185 (0.39), 187 (0.69), 193 (1.22), 204 (0.85), 217 (1.02), 218 (1.16), 230 (1.53), 240 (1.24), 249 (1.45), 262 (1.23), 296 (1.46). At q = (1/2, 1/2, 0), which stands for 25.0% of the zone: 81 (0.49), 99 (1.04), 133 (0.68), 140 (0.42), 155 (1.13), 174 (0.27), 181 (1.30), 185 (0.40), 188 (0.55), 189 (0.86), 195 (0.44), 214 (1.08), 221 (1.31), 240 (1.46), 248 (1.24), 251 (1.33), 256 (1.17), 304 (1.48). At W, which stands for 12.5% of the zone: 2 × 107 (0.92), 2 × 143 (0.25), 2 × 166 (0.49), 2 × 170 (0.75), 2 × 190 (0.52), 2 × 219 (1.21), 2 × 230 (1.61), 2 × 234 (1.08), 2 × 276 (1.33). Here q is in the reciprocal axes of the conventional cell.", "In DFT the crystal is stable at the wavevectors that were calculated, near the volume that zero-point motion gives it, and hasn't been tested elsewhere. The electrons are smeared by 0.25 eV, which can hide an instability that comes from states near the Fermi level. The crystal is stable throughout the zone in the learned potential PET-OMat, on a structure that the potential relaxed and DFT didn't. Left out are defects, melting and other changes of phase, and any anharmonicity beyond the modes' shift with strain. The spins keep their order at 0 K, so what its loss does to the volume, which makes Invar and other magnets shrink, is left out too."]}, "run_times": {"this_calculation": ["PBEsol single point, 8 runs (6 atoms, spin-polarised): from 4 s (5×5×5 k-mesh) to 12 s (10×10×10 k-mesh) on 4 vCPUs (AMD EPYC), summing to 72 s.", "PBEsol single point, 32 runs (24 atoms, spin-polarised): from 34 s (84 k-points) to 1.7 min (100 k-points) on 16 vCPUs, summing to 27 min.", "PBEsol relaxation (6 atoms, 432 k-points, spin-polarised, 6 steps): 15 s on 4 vCPUs (AMD EPYC).", "The learned potential PET-OMat, relaxation, and quasi-harmonic phonons in supercells (6-atom unit cell): 35 s on 4 vCPUs (Intel Xeon).", "Together these used 7.3 vCPU-hours."]}}